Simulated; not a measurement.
{"series": "A molecule parts over two of the surface's atoms (the etchant: HCl; the surface: aminated monoclinic HfO₂(001), with 3.8 bridging NH₂ and 3.8 bridging OH per nm²; the atoms to which its halves are drawn: Hf and OH)", "what_changes": "the proton's relay", "about": "These values are gathered from the members' own records, and the series may have further members that aren't given here. A pair of members is compared in the methods that have both. The methods disagree on it if two put it in opposite orders, each by more than any stated margin, and it's otherwise too close to tell if one is within that margin. Signs are counted likewise. A percentage is null where the mean size is within the margin. Agreement between methods doesn't show that they're right.", "quantities": [{"quantity": "the adsorption energy, in eV", "methods_and_checks": ["Plane-wave PAW DFT on slabs in the DFT code, with no zero-point terms. A learned potential proposed the structures, r²SCAN+rVV10 converged them, and any other method is a single point on those. This sort of step hasn't been checked against measurements. Where 17 saddles from the same search were set against experiments, mostly for small molecules on silicon and metals, r²SCAN+rVV10's energy from the gas was off by 0.38 eV on average (70% of their mean size), and too low in 16. RPBE has no dispersion term, so can put a state that dispersion binds, as it does a large adsorbed molecule, far too high. The methods' agreement is therefore also counted without it."], "members": [{"member": "H₂O", "note": "Its own record lists a doubt.", "r²SCAN+rVV10": -1.2, "HSE06-D3(BJ)": -1.12, "rev-vdW-DF2": -1.0, "ωB97M-V": -1.14}, {"member": "none", "note": "Its own record lists a doubt.", "r²SCAN+rVV10": -0.31}]}, {"quantity": "the reaction energy, in eV", "methods_and_checks": ["Plane-wave PAW DFT on slabs in the DFT code, with no zero-point terms. A learned potential proposed the structures, r²SCAN+rVV10 converged them, and any other method is a single point on those. This sort of step hasn't been checked against measurements. Where 17 saddles from the same search were set against experiments, mostly for small molecules on silicon and metals, r²SCAN+rVV10's energy from the gas was off by 0.38 eV on average (70% of their mean size), and too low in 16. RPBE has no dispersion term, so can put a state that dispersion binds, as it does a large adsorbed molecule, far too high. The methods' agreement is therefore also counted without it. A relay comes back unchanged, so it can't change this energy. Any differences here only show which forms of the surface and the product each case's search found."], "members": [{"member": "H₂O", "note": "Its own record lists a doubt. It's to the lowest product found, which is at another bond or site than the path. The path's own is +0.80 eV in r²SCAN+rVV10. r²SCAN+rVV10 chose that product, and in RPBE the record's other one is lower.", "r²SCAN+rVV10": 0.69, "HSE06-D3(BJ)": 0.53, "rev-vdW-DF2": 0.7, "RPBE": 0.76, "ωB97M-V": 0.72}, {"member": "none", "note": "Its own record lists a doubt. It's to the lowest product found, which is at another bond or site than the path. The path's own is +0.80 eV in r²SCAN+rVV10. r²SCAN+rVV10 chose that product, and in RPBE the record's other one is lower.", "r²SCAN+rVV10": 0.69, "HSE06-D3(BJ)": 0.53, "rev-vdW-DF2": 0.7, "RPBE": 0.76, "ωB97M-V": 0.72}], "agreement": {"margin": 0.03, "all methods but RPBE": {"on_each_member's_sign": {"agree": 2, "disagree": 0}, "on_each_pair's_order": {"agree": 0, "disagree": 0, "too_close_to_tell": 1}}, "all methods": {"on_each_member's_sign": {"agree": 2, "disagree": 0}, "on_each_pair's_order": {"agree": 0, "disagree": 0, "too_close_to_tell": 1}}, "HSE06-D3(BJ) against r²SCAN+rVV10": {"on_each_member's_sign": {"agree": 2, "disagree": 0}, "on_each_pair's_order": {"agree": 0, "disagree": 0, "too_close_to_tell": 1}, "mean_difference": -0.16, "mean_absolute_difference_as_percent_of_the_mean_size": 23.2, "mean_absolute_difference_in_changes_between_members_as_percent_of_their_mean_size": null}, "rev-vdW-DF2 against r²SCAN+rVV10": {"on_each_member's_sign": {"agree": 2, "disagree": 0}, "on_each_pair's_order": {"agree": 0, "disagree": 0, "too_close_to_tell": 1}, "mean_difference": 0.01, "mean_absolute_difference_as_percent_of_the_mean_size": 1.4, "mean_absolute_difference_in_changes_between_members_as_percent_of_their_mean_size": null}, "ωB97M-V against r²SCAN+rVV10": {"on_each_member's_sign": {"agree": 2, "disagree": 0}, "on_each_pair's_order": {"agree": 0, "disagree": 0, "too_close_to_tell": 1}, "mean_difference": 0.03, "mean_absolute_difference_as_percent_of_the_mean_size": 4.3, "mean_absolute_difference_in_changes_between_members_as_percent_of_their_mean_size": null}, "RPBE against r²SCAN+rVV10": {"on_each_member's_sign": {"agree": 2, "disagree": 0}, "on_each_pair's_order": {"agree": 0, "disagree": 0, "too_close_to_tell": 1}, "mean_difference": 0.07, "mean_absolute_difference_as_percent_of_the_mean_size": 10.1, "mean_absolute_difference_in_changes_between_members_as_percent_of_their_mean_size": null}}}]}